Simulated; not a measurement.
{"formula": "BaAg2PdF6", "space_group": "C2/m", "property": "point defect", "of": {"defect": "O on F's site", "site": ["F", "8j", 0.0815, 0.2552, 0.3659]}, "method": {"name": "r²SCAN supercell at one k-point, searched from several starting structures in PBEsol, relaxed in VASP, given its energies by single points in our DFT code, corrected for its size, and set against HSE06's band edges", "program": "VASP 6.6.1 for the supercells' structures, with our DFT code for their energies, our DFT code for the band edges and the permittivity, and pydefect 0.10.1 for the correction", "known_error": "Twenty-four acceptors' levels were 0.26 eV from measured ones on average, and mostly too deep; formation energies were 0.5 eV off for Schottky and Frenkel pairs, nearly all in halides, and a like calculation of neutral oxygen vacancies was 0.8 eV off. All those tests but the oxygen vacancies' had VASP's energies for the supercells, and not our DFT code's. The cells weren't relaxed again in our DFT code, which would usually change the energies only slightly. A capture's relaxation and emission peak are more sensitive to that."}, "notes": ["Charges from +1 to −1 were calculated, in a supercell of 60 atoms whose images lie 9.9 Å apart. There, at one mean-value k-point, away from Γ, VASP relaxed eleven defect structures with PBEsol, and then, with r²SCAN, the best at each charge that the defect held. A relaxation stops, often at its first step in the second functional, once it is predicted to gain under 4 meV more in the first or 8 meV in the second, and that gain is counted. One that runs out of steps may have up to 50 meV left. The size correction (after Kumagai and Oba) uses a static permittivity of 6.7 to 9.4 by axis. Of two sites it is on the one that is lowest at a charge of −1, by 1.56 eV in PBEsol. Its other charges were started only there, and on another site its levels may differ.", "The remaining notes are on the crystal's structure and ground state.", "r²SCAN puts Cu's and Ag's filled d levels too high, so such a compound's gap is typically 1 to 2 eV too narrow, and can close."], "caution": "Some of these results are doubtful; see the notes after them.", "values": {"host_band_gap_eV": 3.29, "stable_charges": [1, 0, -1], "transition_levels": [{"charges": "+1/0", "above_valence_band_eV": 0.91, "below_conduction_band_eV": 2.39}, {"charges": "0/-1", "above_valence_band_eV": 1.8, "below_conduction_band_eV": 1.5}], "formation_energy_with_fermi_level_at_valence_band_top_eV": {"+1": null, "0": 1.3, "-1": 3.1}, "formation_energy_with_fermi_level_in_mid_gap_eV": 1.3, "growth_for_these_energies": {"favours_the_defect": "most", "chemical_potentials_from_elements_at_0_K_eV": {"O": -1.1, "F": -2.01}, "in_equilibrium_with": ["the phases into which the crystal would decompose, in its place", "O₂ gas at 1000 K and 1 bar", "solid AgF from our own calculations", "solid Ag₅F₄ from our own calculations"]}, "unpaired_electrons": {"+1": null, "0": 1, "-1": 0}, "capture_of_a_carrier": {"charge_before": -1, "captures": "hole", "zero_phonon_line_eV": 1.8, "relaxation_energy_eV": null, "mean_phonon_energy_meV": null, "huang_rhys_factor": null, "classical_barrier_to_nonradiative_capture_eV": null, "emission_peak_if_radiative_eV": null, "emission_width_at_300_K_eV": null}}, "structure": {"cell": {"a": 9.145, "b": 5.772, "c": 6.689, "beta": 114.13}, "sites": [["Ag", "4i", 0.213, 0, 0.6998], ["Ba", "2a", 0, 0, 0], ["Pd", "2d", 0, 0.5, 0.5], ["F", "4e", 0.25, 0.25, 0], ["F", "8j", 0.0815, 0.2552, 0.3659]], "relaxed_in": "r²SCAN", "starting_structure": "a calculated one from the Alexandria database"}, "ground_state": {"method": "r²SCAN", "program": "our DFT code", "energy_above_hull_meV_per_atom": 66, "magnetic_order": "none"}, "notes_on_the_results": {"notes": ["Aligned by the mean electrostatic potential, HSE06's valence-band top lies 0.98 eV below r²SCAN's, and its conduction-band bottom 0.90 eV above r²SCAN's, whose gap is 1.41 eV with the supercell's settings. Unless it is said below, a deep level stays put while those edges move, so its depth changes by that edge's shift.", "The formation energies and levels are from single points in our DFT code with r²SCAN, at the same k-point, on the structures that VASP relaxed: the perfect cell's and the defect's at charges of +1, 0 and −1. The elements' energies are our DFT code's too, as the chemical potentials are. The structures, the spins, the orbitals that decide which states count and the relaxation that follows a capture are VASP's. So are r²SCAN's own gap and band edges above, and the energy by which the perfect crystal traps a carrier, which therefore compares only roughly with the energies here.", "At a charge of −1, it has 1 Pd at 1.94 Å, 3 Ag at 2.20 to 2.56 Å and 1 Ba at 2.74 Å, where F had 1 Pd at 1.98 Å, 2 Ag at 2.53 Å and 1 Ba at 2.69 Å. At a charge of 0, with one unpaired electron and 83% of the atoms' spin on one O, one Ag and one Pd, it has 1 Pd at 1.89 Å, 2 Ag at 2.12 to 2.32 Å and 1 Ba at 2.86 Å, where F had 1 Pd at 1.98 Å, 2 Ag at 2.53 Å and 1 Ba at 2.69 Å. At a charge of +1, with two unpaired electrons and 69% of the atoms' spin on one O, two Ag and one Pd, it has 1 Pd at 1.89 Å and 2 Ag at 2.13 to 2.21 Å, where F had 1 Pd at 1.98 Å, 2 Ag at 2.53 Å and 1 Ba at 2.69 Å (of which 1 Ba is now 2.95 Å away), and lies 0.3 Å off the site.", "These energies put the crystal 66 meV per atom above its competing phases of other formulas, so it is taken as level with them, which narrows the chemical potentials' range or fixes them.", "At a charge of −1 the defect can capture a hole from the valence-band top, which frees 1.80 eV. The energy that the atoms then give to phonons is uncertain, since before they move the captured carrier may lie partly in a band, so it isn't given, and nor is what follows from it. Any error in HSE06's gap passes into these energies. The hole is taken from its band's edge, though by this method it first traps itself in this crystal, by at least 0.83 eV, which would lower the zero-phonon line by as much.", "Not every starting structure settled in the search for a distortion that traps a hole at a charge of −1, so a lower state at a charge of 0 may have been missed.", "These further numbers aren't settled. At a charge of 0 the search for a trapped hole found one that is bound by 1.73 eV, but its level reached the gap's other edge, where this method can't follow it. The distortion that traps the hole costs 0.58 eV, so that its light would peak at 0.97 eV.", "F₂ and O₂ are taken as no richer than at 1000 K and 1 bar, and all else is at 0 K. With the Fermi level less than 0.19 eV below the conduction-band bottom its energy is below zero, so it would form until it had pushed the Fermi level back. No growth is in equilibrium with so unstable a crystal. Its own atoms' chemical potentials are on average 0.07 eV higher than those that are used, and one element's may be many times that, which would shift the formation energies, but not the levels.", "The level (+1/0) lies inside r²SCAN's own valence band, and would leave the gap if it moved with that edge to HSE06's. By this method, the last hole at a charge of +1 is bound hardly more deeply, if at all, than one that traps itself in the perfect crystal, which gains at least 0.83 eV with its self-interaction avoided. So it may belong or pass to the host, and that charge may not be stable. Each charge's spin was chosen at a k-point that splits degenerate levels, and in PBEsol unless another came close there, so a higher one may be the true one. Only the nearest neighbours are listed, so longer bonds may be left out. In such a compound of Pd, HSE06's gap may be too wide as well as too narrow, and the levels' depths err with it. The edges' error also passes into the formation energies of charged states, and of those with a shallow or localised carrier.", "With two or more holes, this defect may have a lower structure than the search found, since the atoms around it can then bond or move in more ways than were tried. So the values that this is likeliest to change aren't given, and the others are for the structures that were found."]}, "run_times": {"this_property": ["Our DFT code, r²SCAN single point (10 atoms, 60 k-points): 12 s on 4 vCPUs (Intel Xeon).", "Our DFT code, HSE06 single point with band energies (10 atoms, 60 k-points, bands at 3 k-points): 2.1 min on 16 vCPUs (Intel Xeon).", "Our DFT code, r²SCAN single point with band energies (10 atoms, 144 k-points, bands at 4 k-points): 13 s on 4 vCPUs (Intel Xeon).", "Our DFT code, r²SCAN DFPT Γ-point phonons, permittivity and Born charges with their ground state (10 atoms, 96 k-points, further k-points of its own for the field's response): 77 s on 16 vCPUs (Intel Xeon).", "pydefect, finite-size charge corrections, 19 runs: 2 to 4 s each on 4 vCPUs, summing to 43 s.", "Our DFT code, r²SCAN single point, 4 runs (60 atoms, 1 k-point): from 50 s (charged cell) to 87 s (spin-polarised, charged cell) on 4 vCPUs (Intel Xeon), summing to 4.6 min.", "Its runs, timed or not, include those on the perfect crystal, and any on an element, but not those behind its hull of competing phases."]}}